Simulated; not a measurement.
{"formula": "SrGeO3", "space_group": "P-1", "property": "point defect", "of": {"defect": "Li on Sr's site", "site": ["Sr", "2i", 0.4237, 0.8425, 0.9858]}, "method": {"name": "r²SCAN supercell at one k-point, searched from several starting structures in PBEsol, corrected for its size, and set against HSE06's band edges", "program": "VASP 6.6.1, with our DFT code for the band edges and the permittivity, and pydefect 0.10.1 for the correction", "known_error": "Twenty-four acceptors' levels were 0.26 eV from measured ones on average, and mostly too deep, and localised holes were up to 0.8 eV too deep; formation energies were 0.5 eV off for Schottky and Frenkel pairs, nearly all in halides, and a like calculation of neutral oxygen vacancies was 0.8 eV off."}, "notes": ["The remaining notes are on the crystal's structure and ground state.", "The gap in r²SCAN is typically 20 to 30% too narrow, by our tests."], "caution": "Some of these results are doubtful; see the notes after them.", "values": {"host_band_gap_eV": 5.25, "stable_charges": [0, -1], "further_charges_may_be_stable": true, "transition_levels": [{"charges": "0/-1", "above_valence_band_eV": 1.58, "below_conduction_band_eV": 3.67, "kind": "hole localised at the defect"}], "formation_energy_with_fermi_level_at_valence_band_top_eV": {"0": 2.05, "-1": 3.63}, "formation_energy_with_fermi_level_in_mid_gap_eV": 1.01, "growth_for_these_energies": {"favours_the_defect": "most", "chemical_potentials_from_elements_at_0_K_eV": {"Li": -3.09, "Sr": -6.02}, "in_equilibrium_with": ["O₂ gas at 1000 K and 1 bar", "solid Li₂GeO₃ from the Materials Project", "solid SrGe₄O₉ from the Materials Project"]}, "unpaired_electrons": {"0": 1, "-1": 0}, "capture_of_a_carrier": {"charge_before": 0, "captures": "electron", "zero_phonon_line_eV": 3.67, "relaxation_energy_eV": 1.23, "mean_phonon_energy_meV": 55, "huang_rhys_factor": 22.5, "classical_barrier_to_nonradiative_capture_eV": 1.21, "emission_peak_if_radiative_eV": 2.44, "emission_width_at_300_K_eV": 0.69}}, "structure": {"cell": {"a": 8.664, "b": 9.956, "c": 11.178, "alpha": 73.93, "beta": 89.95, "gamma": 77.87}, "sites": [["Sr", "2i", 0.0681, 0.1484, 0.1562], ["Sr", "2i", 0.1011, 0.1488, 0.5155], ["Sr", "2i", 0.2483, 0.4979, 0.0105], ["Sr", "2i", 0.2486, 0.5023, 0.5087], ["Sr", "2i", 0.4153, 0.8501, 0.3371], ["Sr", "2i", 0.4237, 0.8425, 0.9858], ["Ge", "2i", 0.0032, 0.4952, 0.7507], ["Ge", "2i", 0.1056, 0.7909, 0.2165], ["Ge", "2i", 0.2406, 0.2034, 0.861], ["Ge", "2i", 0.2546, 0.7949, 0.7108], ["Ge", "2i", 0.4, 0.2037, 0.359], ["Ge", "2i", 0.4972, 0.5068, 0.7487], ["O", "2i", 0.0037, 0.5866, 0.86], ["O", "2i", 0.0426, 0.4141, 0.4035], ["O", "2i", 0.0774, 0.8963, 0.635], ["O", "2i", 0.0903, 0.1094, 0.8434], ["O", "2i", 0.1234, 0.6265, 0.178], ["O", "2i", 0.1308, 0.7631, 0.3757], ["O", "2i", 0.1849, 0.3684, 0.7403], ["O", "2i", 0.2308, 0.8965, 0.1409], ["O", "2i", 0.2436, 0.76, 0.8708], ["O", "2i", 0.2507, 0.2393, 0.0035], ["O", "2i", 0.2732, 0.1024, 0.3294], ["O", "2i", 0.3148, 0.6288, 0.6745], ["O", "2i", 0.3675, 0.2398, 0.5009], ["O", "2i", 0.3836, 0.3672, 0.2382], ["O", "2i", 0.4015, 0.8937, 0.6467], ["O", "2i", 0.42, 0.0971, 0.8444], ["O", "2i", 0.4539, 0.5865, 0.3588], ["O", "2i", 0.4949, 0.4154, 0.903]], "relaxed_in": "r²SCAN", "starting_structure": "a measured one from the Crystallography Open Database"}, "ground_state": {"method": "r²SCAN", "program": "our DFT code", "energy_above_hull_meV_per_atom": 0, "magnetic_order": "none"}, "notes_on_the_results": {"notes": ["Charges from +1 to −1 were calculated, in a supercell of 120 atoms whose images lie 11.7 Å apart. There, at one mean-value k-point, away from Γ, VASP relaxed eleven defect structures with PBEsol, and then, with r²SCAN, the best at each charge that the defect held. A relaxation stops, often at its first step in the second functional, once it is predicted to gain under 4 meV more in the first or 8 meV in the second, and that gain is counted. One that runs out of steps may have up to 50 meV left. The size correction (after Kumagai and Oba) uses a static permittivity of 8.2 to 10.4 by axis. Of three sites it is on the one that is lowest at a charge of −1, by 0.24 and 0.66 eV in PBEsol. Its other charges were started only there, and on another site its levels may differ. Of the six sites that Sr has, only three were calculated.", "Aligned by the mean electrostatic potential, HSE06's valence-band top lies 0.80 eV below r²SCAN's, and its conduction-band bottom 0.31 eV above r²SCAN's, whose gap is 4.14 eV with the supercell's settings. Unless it is said below, a deep level stays put while those edges move, so its depth changes by that edge's shift.", "At the level (0/−1) the hole is localised on a single O (one with 1 Ge and 2 Sr neighbours). Its energy is taken from the orbital that it empties, in the distorted cell with that orbital filled, since r²SCAN would spread it out, and moves with the valence-band top from r²SCAN to HSE06. It isn't known whether the defect can turn positive, since no starting structure put a second hole into the first one's distortion.", "At a charge of −1, it has 4 O at 2.03 to 2.70 Å, where Sr had 6 O at 2.43 to 2.76 Å (of which 2 O are now 3.24 to 3.56 Å away), and lies 0.7 Å off the site. At a charge of 0 the defect has the localised hole. 83% of its orbital is on one O, with 9% on another O nearby. The first O's bond to Ge, of 1.73 Å, lengthens by 0.08 Å, and its 2 bonds to Sr, of 2.36 to 2.49 Å, lengthen by between 0.18 and 0.22 Å.", "At a charge of 0 the defect can capture an electron from the conduction-band bottom, which frees 3.67 eV. The atoms then move, by 3.4 amu^½ Å in mass-weighted distance, and give 1.23 eV to phonons, so the emission peaks at 2.44 eV. Of that relaxation, 0.33 eV is the correction for the cell's size, mostly for the ions' polarisation beyond it. The motion and its forces are only those within the cell. By the forces that set off that motion, the phonons' mean energy is 55 meV, and so the Huang–Rhys factor is 23. That makes the band 0.61 eV wide at half its height in the cold, and 0.69 eV at 300 K. The two states' parabolas cross 1.2 eV up, which is the classical barrier to capture without light. Any error in HSE06's gap passes into these energies. Stiff modes rule the phonons' mean energy, so the Huang–Rhys factor is a lower bound. The electron is taken from its band's edge, though by this method it first traps itself in this crystal, by 0.40 eV, which would lower the zero-phonon line by as much. In our tests in GaN, this method's emission peaks were 0.15 to 0.9 eV too low.", "By this method a hole also traps itself in the perfect crystal, by 0.95 eV, so no more than the rest of its depth binds it to the defect.", "With the Fermi level at the valence-band top, the formation energy is 3.33 eV at a charge of +1. By these runs that charge is never stable, and in a larger cell the defect may not keep it.", "O₂ is taken as no richer than at 1000 K and 1 bar, and all else is at 0 K. With the Fermi level less than 1.62 eV below the conduction-band bottom its energy is below zero, so it would form until it had pushed the Fermi level back.", "Only the nearest neighbours are listed, so longer bonds may be left out. HSE06 often makes so wide a gap too narrow, by a few tenths of an eV or, in the widest, by over 2 eV, so levels may lie further from one edge or both than is given, and one just inside the true gap may be missed. The edges' error also passes into the formation energies of charged states, and of those with a shallow or localised carrier."]}, "run_times": {"this_property": ["Our DFT code, r²SCAN single point (60 atoms, 12 k-points): 23 s on 4 vCPUs (Intel Xeon 6975P-C).", "Our DFT code, HSE06 single point with band energies (60 atoms, 8 k-points, bands at 1 k-point): 7.6 min on 32 vCPUs (Intel Xeon).", "Our DFT code, r²SCAN single point with band energies (60 atoms, 24 k-points, bands at 4 k-points): 90 s on 4 vCPUs (Intel Xeon 6975P-C).", "Our DFT code, r²SCAN DFPT Γ-point phonons, permittivity and Born charges with their ground state (60 atoms, 12 k-points, further k-points of its own for the field's response): 6.8 min on 16 vCPUs (AMD EPYC).", "pydefect, finite-size charge corrections, 20 runs: 2 to 4 s each on 4 vCPUs, summing to 50 s.", "Its runs, timed or not, include those on the perfect crystal, and any on an element, but not those behind its hull of competing phases."]}}